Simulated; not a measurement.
{"property": "binding energies and charge levels of a defect pair", "host": "zinc-blende InP", "formula": "InP", "space_group": "F-43m", "defect": "Cd on a site of In next to N on a site of P", "symbol": "Cd_In–N_P", "method": "The defects' values and the gaps are calculated by DFT, and not measured. The main ones are the hybrid HSE06's, with r²SCAN's beside them where those were obtained. The program is the DFT code, a plane-wave PAW code, at 420 eV, with one mean-value k-point in each supercell. In every functional the cell is held at r²SCAN's lattice, and the host's sites and the distances between them are r²SCAN's. At each charge r²SCAN relaxed many starts in the small cell (sites, bonds made or broken, spins and random moves), and the best of those in the main cell. HSE06 then relaxed the best few at the charges that might be stable, with further starts where a carrier might settle on one atom. In the main cell the lowest states' energies add r²SCAN's change from that k-point to a 2×2×2 mesh. Charged cells have Kumagai and Oba's correction (Phys. Rev. B 89, 195205), by our own code, with the static permittivity. Band edges are the perfect crystal's in the same functional, a hybrid's from a coarse mesh plus r²SCAN's change to a fine one, and they aren't shifted to the measured gap. As a check of the size, r²SCAN's lowest structures were relaxed again in the large cell. There is no spin–orbit coupling, dispersion term or vibrational energy. Each run's spin is collinear and fixed. Open shells with no net spin were tried only on dangling bonds in a covalent crystal, or where some moments had turned over by themselves. Holes on separate anions were mostly tried only with parallel spins, so their net spin is undecided.", "known_error": "Against 60 measured levels of pairs, most of them in Si and none a deep one in an oxide, this method's HSE06 missed by 0.09 eV on average and by at most 0.42, so close levels or spins may be in the wrong order, and 14 of the 60 came out metastable or at or beyond a band's edge. Against 18 measured binding energies HSE06 missed by 0.21 eV on average and by at most 0.74, nearly always binding too strongly. Other functionals' values weren't checked against measurements. Levels in wide-gap oxides and nitrides are probably less sure, since they move with the share of exact exchange. The large cell moved about 95% of r²SCAN's levels and bindings by 0.09 eV or less, though it tends to move a layered host's further. Searching 61 defects again, with three times the random moves, found a lower state in HSE06 for 5 of them, by 0.2 to 0.5 eV, and at 7 of 183 stable charges.", "definitions": "The two parts are nearest neighbours of their kinds of site, and an interstitial lies beside its partner or on an atom beside it. A binding energy is the separate parts' energy less the pair's, so it's positive where they attract. At a fixed charge the parts share it in the cheapest way that their counted states allow, which may leave a hole (h⁺) or an electron (e⁻) to the crystal. At a given Fermi level each has its own stable charge, and electrons come and go at that level. A neutral defect is the lowest of its neutral state and its charged ones with their carriers given to the crystal, at the band's edge or self-trapped. Each charge has the lowest sites, shape and spin that were found for it, so a level may join states on unlike sites. Levels are thermodynamic. Stable charges, structures and unlabelled values are HSE06's. A level at or just beyond an edge is of a localised state, and may lie inside the real gap, above all where HSE06's is too narrow. Another functional's values are for the same charges, from its own valence band, and may lie outside its own gap. They're left out where no such state was obtained in it, or its lowest isn't counted. A state isn't counted if a carrier has over 30% of its weight spread on the far half of the atoms, so shallow, hydrogen-like levels are missing, and such a donor or acceptor shows as charged across the gap. Nor is one in which the host breaks down at an extreme charge, by joining its anions with more holes than the parts bring or by further atoms leaving their sites, though most that have a milder charge's shape do count, as do most pairs with v_O at +2. Such states weren't searched in full. A state's energy is its cell's less the perfect cell's, with its electrons exchanged at the valence band's top and no reservoir for its atoms. Its nearest atoms are in Å from its middle. An atom's moment is the spin in its share of the cell, which can be a neighbour's dangling bond's. A small v is a vacancy.", "notes_with_values_in_HSE06_unless_they_name_another_method": [], "band_gap_eV": {"HSE06": 1.35, "r2SCAN": 1.03}, "binding_energies": {"at_fixed_charge": [{"reaction": "Cd_In(-1) + N_P(0) → Cd_In–N_P(-1)", "binding_eV": {"HSE06": 0.11, "r2SCAN": 0.1, "r2SCAN_in_the_large_cell": 0.1}}], "by_fermi_level_in_HSE06": [{"fermi_level": "the valence band's top", "reaction": "Cd_In(-1) + N_P(0) → Cd_In–N_P(-1)", "binding_eV": {"HSE06": 0.11}}, {"fermi_level": "mid-gap", "reaction": "Cd_In(-1) + N_P(0) → Cd_In–N_P(-1)", "binding_eV": {"HSE06": 0.11}}, {"fermi_level": "the conduction band's bottom", "reaction": "Cd_In(-1) + N_P(0) → Cd_In–N_P(-1)", "binding_eV": {"HSE06": 0.11}}], "between_neutral_defects_in_HSE06": {"binding_eV": {"HSE06": 0.11}, "with_their_carriers_in_the_crystal": ["Cd_In–N_P(-1)", "Cd_In(-1)"]}, "further_apart_in_r2SCAN": {"charge": -1, "about": "Some pairings beyond nearest neighbours, on the nearest pair's kinds of site, each relaxed once at its spin, with no search. A negative energy means that it's bound more strongly.", "pairings": [{"sites_apart_Å": 4.9, "energy_above_the_nearest_pair_eV": {"r2SCAN": 0.13}}]}}, "stable_charges_in_HSE06": [-1], "charge_transition_levels": [], "parts_alone": {"Cd_In": {"stable_charges_in_HSE06": [-1], "charge_transition_levels": []}, "N_P": {"stable_charges_in_HSE06": [0], "charge_transition_levels": []}}, "states": [{"method": "HSE06, with r²SCAN's change to the finer mesh in its energy", "charge": 1, "stable_for_fermi_levels_eV": null, "net_spin_μB": 0, "structure": "One P lies between the sites, with 1 N at 1.73 Å and 3 In at 2.45 to 2.65 Å. One Cd lies 0.47 Å from a 4-fold site of In, with 3 P at 2.50 Å. One N lies between the sites, with 1 P at 1.73 Å and 2 In at 2.22 Å. A 4-fold site of P is empty, 2.84 Å from the P, 6.87 Å from the Cd and 1.27 Å from the N. A 4-fold site of P is empty, 1.49 Å from the P, 3.03 Å from the Cd and 3.19 Å from the N. The two empty sites are 4.18 Å apart.", "energy_eV": {"HSE06": -2280.366}, "of_which_Kumagai_Oba_correction_eV": 0.062}, {"method": "HSE06, with r²SCAN's change to the finer mesh in its energy", "charge": 0, "stable_for_fermi_levels_eV": null, "net_spin_μB": 1, "structure": "One P lies between the sites, with 1 N at 1.82 Å and 3 In at 2.47 to 2.60 Å. One Cd lies 0.43 Å from a 4-fold site of In, with 3 P at 2.50 Å. One N lies between the sites, with 1 P at 1.82 Å and 3 In at 2.28 to 2.31 Å. A 4-fold site of P is empty, 3.07 Å from the P, 6.83 Å from the Cd and 1.32 Å from the N. A 4-fold site of P is empty, 1.24 Å from the P, 2.98 Å from the Cd and 3.01 Å from the N. The two empty sites are 4.18 Å apart. Its largest moments, in μB, are 0.39 on In.", "energy_eV": {"HSE06": -2279.337}, "of_which_Kumagai_Oba_correction_eV": 0}, {"method": "HSE06, with r²SCAN's change to the finer mesh in its energy", "charge": -1, "stable_for_fermi_levels_eV": [0.0, 1.35], "net_spin_μB": 0, "structure": "One Cd lies 0.34 Å from a 4-fold site of In, with 1 N at 2.34 Å and 3 P at 2.61 Å. One N lies on a 4-fold site of P, with 3 In at 2.19 Å and 1 Cd at 2.34 Å. Those two atoms are 2.34 Å apart.", "energy_eV": {"HSE06": -2280.977}, "of_which_Kumagai_Oba_correction_eV": 0.107, "nearest_atoms": ["Cd 0.68 0.68 -0.68", "N -0.68 -0.68 0.68", "In -1.90 -1.90 -0.66", "In -1.90 0.67 1.90", "In 0.67 -1.90 1.90", "P -0.59 2.29 -2.29", "P 2.29 -0.59 -2.29", "P 2.29 2.29 0.59"]}], "search": {"charges_tried": [-3, -2, -1, 0, 1], "r2SCAN_relaxations_in_the_small_cell": 245, "r2SCAN_relaxations_in_the_main_cell": 15, "HSE06_relaxations": 6}, "host_crystal": {"lattice": "relaxed in r²SCAN", "primitive_cell_Å": ["2.9536 -2.9536 0.0000", "-2.9536 0.0000 -2.9536", "2.9536 2.9536 0.0000"], "atoms_Å": ["In 0.0000 0.0000 0.0000", "P 1.4768 -1.4768 -1.4768"], "static_permittivity_in_r2SCAN_xx_yy_zz": [12.7, 12.7, 12.7], "supercells": {"small": {"atoms": 64, "nearest_image_Å": 11.8}, "main": {"atoms": 216, "nearest_image_Å": 17.7, "matrix": [[-3, -6, -3], [-3, 0, 3], [-3, 0, -3]], "k_point": [0.23, -0.23, -0.25]}, "large": {"atoms": 512, "nearest_image_Å": 23.6}}}, "run_times": ["search of many r²SCAN relaxations, four at a time, in the small cell, 8 runs (64 atoms): 795 to 2,041 s each on 16 vCPUs (AMD EPYC).", "r²SCAN relaxation, in the main cell, 17 runs: 4 to 14 s each on one H100.", "HSE06 band edges, in the primitive cell (2 atoms): 10 s on 32 vCPUs (AMD EPYC).", "r²SCAN band edges, in the primitive cell, 2 runs (2 atoms): 5 to 24 s each on 32 vCPUs (AMD EPYC).", "HSE06 relaxation, in the main cell, 7 runs: 12 to 42 s each on one H100.", "r²SCAN single point, in the main cell on 2×2×2 k-points, 13 runs: 8 to 15 s each on one H100.", "r²SCAN single point, in the main cell, 5 runs: 4 to 6 s each on one H100.", "r²SCAN relaxation, in the large cell, 2 runs: 12 to 19 s each on one H100."]}